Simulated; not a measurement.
{"formula": "Cs4Ca3Cl10", "space_group": "I4/mmm", "property": "effective masses", "method": {"name": "r²SCAN+rVV10 without spin–orbit coupling or phonons, as the bare bands' conductivity masses, averaged over each edge's carriers at 300 K", "program": "The DFT code and BoltzTraP2 26.3.1", "known_error": "We have no test on bands as narrow as its holes', whose masses depend strongly on the functional, and whose real carriers often hop as small polarons, while in our tests the electrons' masses of 12 semiconductors were 8% off HSE06's."}, "notes": ["A carrier's mass is the harmonic mean over directions.", "The distance to the next band is the least at one k-point, among the states within 0.1 eV of the edge.", "Coordinates of k are in the reciprocal axes of the conventional cell.", "The remaining notes are on the crystal's structure and ground state.", "The gap of a halide in r²SCAN+rVV10 is typically 25 to 35% too narrow, by our tests."], "values": {"electron_mass_mₑ": 0.58, "electron_masses_by_direction_mₑ": {"in the ab plane": 0.46, "along c": 1.2}, "electron_density_of_states_mass_mₑ": 0.55, "effective_density_of_conduction_states_at_300_K_per_cm3": 1e+19, "conduction_bottom_at": "Γ", "distance_to_the_next_conduction_band_eV": 0.11, "hole_mass_mₑ": 5.5, "hole_masses_by_direction_mₑ": {"in the ab plane": 4.2, "along c": 15}, "hole_density_of_states_mass_mₑ": 8.4, "effective_density_of_valence_states_at_300_K_per_cm3": 6.2e+20, "valence_top_at": "zone-boundary point k = (0.5, 0.5, 0)", "distance_to_the_next_valence_band_eV": 0.0}, "structure": {"cell": {"a": 5.356, "c": 38.466}, "sites": [["Cs", "4e", 0, 0, 0.2987], ["Cs", "4e", 0, 0, 0.4314], ["Ca", "2a", 0, 0, 0], ["Ca", "4e", 0, 0, 0.1404], ["Cl", "4c", 0, 0.5, 0], ["Cl", "4e", 0, 0, 0.0699], ["Cl", "4e", 0, 0, 0.2102], ["Cl", "8g", 0, 0.5, 0.1378]], "relaxed_in": "r²SCAN+rVV10", "starting_structure": "a calculated one from the Alexandria database"}, "ground_state": {"method": "r²SCAN+rVV10", "program": "dft", "energy_above_hull_meV_per_atom": 1, "magnetic_order": "none"}, "run_times": {"this_property": ["r²SCAN+rVV10 single point with band energies, 5 runs (17 atoms, 25 k-points): from 8 s (bands at 21 k-points) to 40 s (bands at 320 k-points) on 16 vCPUs, summing to 2.0 min.", "r²SCAN+rVV10 single point with band energies (17 atoms, 25 k-points, bands at 3 k-points): 16 s on 4 vCPUs (Intel Xeon).", "BoltzTraP2, band interpolation and Boltzmann transport (17 atoms, 17 bands, 212 irreducible k-points): 8 s on 4 vCPUs (AMD EPYC).", "Together these used 34 vCPU-minutes."]}}